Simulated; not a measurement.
{"formula": "Ta2Nb2Pd", "space_group": "I4/mmm", "property": "plasma frequency and Fermi velocity", "method": {"name": "r²SCAN", "program": "The DFT code and BoltzTraP2 26.3.1", "known_error": "In our tests on 28 metals, its plasma frequencies missed the measured ones by 13% in the median and were mostly too high, most of all in the magnets Fe and FeSn, at 1.7 and 2.6 times the measured."}, "notes": ["BoltzTraP2 interpolated the bands from 528 irreducible k-points. The sums over the Fermi surface are at 300 K, without spin–orbit coupling. The plasma frequency is Drude's, unscreened. All electrons are taken to have one mean free path λ, which isn't calculated. Correlations that make electrons heavier are left out."], "structure": {"cell": {"a": 3.294, "c": 16.008}, "sites": [["Ta", "4e", 0, 0, 0.401], ["Nb", "4e", 0, 0, 0.1999], ["Pd", "2a", 0, 0, 0]], "relaxed_in": "r²SCAN", "starting_structure": "a calculated one from the Alexandria database"}, "values": {"plasma_frequency_eV": 4.63, "rms_fermi_velocity_1e5_m_per_s": 4.28, "resistivity_times_mean_free_path_1e-16_ohm_m2": 10.5, "lowest_plasma_frequency_eV": 3.98, "highest_plasma_frequency_eV": 4.93, "resistivity_times_mean_free_path_along_best_axis_1e-16_ohm_m2": 9.01, "resistivity_times_mean_free_path_along_worst_axis_1e-16_ohm_m2": 15.4}, "ground_state": {"method": "r²SCAN", "program": "dft", "energy_above_hull_meV_per_atom": 70, "magnetic_order": "none"}, "notes_on_the_results": {"notes": ["The plasma frequency is 4.93 eV in the ab plane and 3.98 along c, with a root mean square of 4.63. On their own k-mesh, these sums have 0.78 states per eV and atom at the Fermi level.", "The resistivity times λ is 9.01 × 10⁻¹⁶ Ω m² in the ab plane and 15.4 along c, with a harmonic mean of 10.5."]}, "run_times": {"this_property": ["r²SCAN single point with band energies, 4 runs (5 atoms, 576 k-points): from 12 s (bands at 87 k-points) to 32 s (bands at 320 k-points) on 4 vCPUs (Intel Xeon), summing to 89 s.", "r²SCAN single point with band energies (5 atoms, 576 k-points, bands at 528 k-points): 10 s on 16 vCPUs (Intel Xeon).", "BoltzTraP2, band interpolation and Boltzmann transport, 3 runs (5 atoms, 6 bands): from 4 s (87 irreducible k-points) to 5 s (528 irreducible k-points) on 4 vCPUs (AMD EPYC), summing to 13 s.", "Together these used 9.5 vCPU-minutes."]}}